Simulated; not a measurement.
{"formula": "Ag3Pd3GaO8", "space_group": "C2/m", "property": "Bader charges", "method": {"name": "r²SCAN, with Bader's analysis of the density", "program": "our DFT code", "known_error": "In our tests on over 100 crystals, our DFT code's and VASP's mean charges of an element differed by 0.01 e in the median, and by about 0.3 e at most, in perchlorates, where our DFT code's match a calculation with all the electrons."}, "notes": ["Sites are numbered by element in the order of the structure's list, and are given only where an element's atoms differ by 0.05 e or more.", "A Bader charge is not an oxidation state: in a salt it's usually smaller, and in an alloy it also counts how the atoms share the space.", "Our own script averages the atoms' charges, and gives any maximum of the density on a bond between two like atoms of a non-metal or metalloid to those atoms.", "Electrons between the atoms, as in an electride, count as an atom's unless the density has a maximum there.", "The remaining notes are on the crystal's structure and ground state.", "Without a U, r²SCAN can turn an insulating oxide or halide with moments into a metal.", "r²SCAN can give a metal moments that are too large, or that the real one lacks, and can choose the wrong order."], "caution": "The crystal's structure or ground state is in some doubt; see the notes after the results.", "structure": {"cell": {"a": 10.784, "b": 6.118, "c": 7.216, "beta": 119.88}, "sites": [["Ag", "2a", 0, 0, 0], ["Ag", "4e", 0.25, 0.25, 0], ["Pd", "2c", 0, 0, 0.5], ["Pd", "4f", 0.25, 0.25, 0.5], ["Ga", "2d", 0, 0.5, 0.5], ["O", "4i", 0.0992, 0, 0.3298], ["O", "4i", 0.3857, 0, 0.6435], ["O", "8j", 0.1296, 0.2486, 0.6682]], "relaxed_in": "r²SCAN", "starting_structure": "a calculated one from the Alexandria database"}, "values": {"mean_charges_e": {"Ag": 0.58, "Pd": 1.34, "Ga": 1.96, "O": -0.97}, "charges_of_unlike_sites_e": {"Pd1": 1.48, "Pd2": 1.28, "O1": -0.9, "O2": -0.98, "O3": -1.0}, "mean_basin_volumes_Å3": {"Ag": 22.4, "Pd": 12.1, "Ga": 7.4, "O": 11.9}}, "ground_state": {"method": "r²SCAN", "program": "our DFT code", "energy_above_hull_meV_per_atom": 82, "magnetic_order": "antiferromagnetic"}, "notes_on_the_results": {"notes": ["The remaining notes are on the crystal's structure and ground state.", "In its magnetic order, a distortion strains the crystal by up to 1.0% and shifts atoms by up to 0.09 Å, which is averaged out in the structure that is given."]}, "run_times": {"this_property": ["Our DFT code, r²SCAN single point with Bader charges (30 atoms, 224 k-points, spin-polarised): 7.8 min on 16 vCPUs (AMD EPYC)."]}}